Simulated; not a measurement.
{"formula": "MoRh7", "space_group": "Fm-3m", "property": "Bader charges", "method": {"name": "r²SCAN, with Bader's analysis of the density", "program": "our DFT code", "known_error": "In our tests on over 100 crystals, our DFT code's and VASP's mean charges of an element differed by 0.01 e in the median, and by about 0.3 e at most, in perchlorates, where our DFT code's match a calculation with all the electrons."}, "notes": ["Sites are numbered by element in the order of the structure's list, and are given only where an element's atoms differ by 0.05 e or more.", "A Bader charge is not an oxidation state: in a salt it's usually smaller, and in an alloy it also counts how the atoms share the space.", "Our own script averages the atoms' charges, and gives any maximum of the density on a bond between two like atoms of a non-metal or metalloid to those atoms.", "Electrons between the atoms, as in an electride, count as an atom's unless the density has a maximum there."], "structure": {"cell": {"a": 7.631}, "sites": [["Mo", "4a", 0, 0, 0], ["Rh", "4b", 0.5, 0.5, 0.5], ["Rh", "24d", 0, 0.25, 0.25]], "relaxed_in": "r²SCAN", "starting_structure": "a calculated one from the Alexandria database"}, "values": {"mean_charges_e": {"Mo": 0.98, "Rh": -0.14}, "charges_of_unlike_sites_e": {"Rh1": 0.02, "Rh2": -0.17}, "mean_basin_volumes_Å3": {"Mo": 12.7, "Rh": 14.1}}, "ground_state": {"method": "r²SCAN", "program": "our DFT code", "energy_above_hull_meV_per_atom": 56, "magnetic_order": "none"}, "run_times": {"this_property": ["Our DFT code, r²SCAN single point with Bader charges (8 atoms, 9×9×9 k-mesh): 12 s on 4 vCPUs (AMD EPYC)."]}}